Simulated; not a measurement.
{"formula": "NH4Zn(HPO4)(H2PO4)", "space_group": "P2_1/c", "property": "relaxed structure and formation energy", "method": {"name": "r²SCAN+rVV10", "program": "dft", "known_error": "On molecular and organic crystals with hydrogen in our tests, none with a Hubbard U, it put 14 formation energies 0.1 eV per atom below their measured enthalpies, and made volumes 5% too small, on average. Its competing phases and elements may have used any of our builds. Put on one zero, their energies agreed within 0.13 meV per atom in nine of ten, but about one magnetic run in fifty ended in another state."}, "notes": ["DFT took every step of the relaxation. No distortion of lower symmetry was looked for, except any that an order of spins or orbitals brings, so the crystal may be unstable against one.", "The hull is built from a list of measured and predicted phases of these elements, in the same method. Most of those were relaxed by a learned potential and then loosely by DFT, which in a few left the potential's cell as it was.", "The formation energy leaves out zero-point energy, which matters with so much hydrogen, and in our tests those of compounds rich in N–H bonds lay 0.06 to 0.19 eV per atom below their measured enthalpies.", "A label such as H1 counts that element's sites, in the structure's order.", "The gap in r²SCAN+rVV10 is typically 20 to 30% too narrow, by our tests."], "structure": {"cell": {"a": 7.528, "b": 13.106, "c": 8.737, "beta": 121.97}, "sites": [["N", "4e", 0.1763, 0.2482, 0.0472], ["H", "4e", -0.0083, 0.1243, 0.2153], ["H", "4e", 0.0665, 0.1967, 0.9589], ["H", "4e", 0.1048, 0.1909, 0.5667], ["H", "4e", 0.2672, 0.2265, 0.4996], ["H", "4e", 0.2525, 0.5986, 0.6882], ["H", "4e", 0.2727, 0.2146, 0.1701], ["H", "4e", 0.4319, 0.6631, 0.042], ["Zn", "4e", 0.3571, 0.5019, 0.2424], ["P", "4e", 0.1077, 0.5344, 0.8334], ["P", "4e", 0.3924, 0.6704, 0.505], ["O", "4e", 0.0972, 0.0637, 0.684], ["O", "4e", 0.1246, 0.0816, 0.3095], ["O", "4e", 0.1133, 0.5943, 0.6811], ["O", "4e", 0.1621, 0.6951, 0.3931], ["O", "4e", 0.301, 0.563, 0.0157], ["O", "4e", 0.4484, 0.6126, 0.6806], ["O", "4e", 0.4816, 0.612, 0.4096], ["O", "4e", 0.5208, 0.7256, 0.0674]], "relaxed_in": "r²SCAN+rVV10", "before_relaxation": {"source": "a measured one from the Crystallography Open Database", "space_group": "P2_1/c", "cell": {"a": 7.68, "b": 13.235, "c": 9.302, "beta": 124.18}, "sites": [["N", "4e", 0.1862, 0.2432, 0.0269], ["H", "4e", 0.0074, 0.1298, 0.2151], ["H", "4e", 0.0845, 0.2006, 0.95], ["H", "4e", 0.1594, 0.2372, 0.6053], ["H", "4e", 0.1892, 0.2023, 0.4705], ["H", "4e", 0.2511, 0.577, 0.7188], ["H", "4e", 0.3114, 0.2116, 0.0817], ["H", "4e", 0.4076, 0.6798, 0.0288], ["Zn", "4e", 0.3473, 0.5078, 0.2435], ["P", "4e", 0.1096, 0.5363, 0.8468], ["P", "4e", 0.3728, 0.6631, 0.513], ["O", "4e", 0.1016, 0.0665, 0.6905], ["O", "4e", 0.1259, 0.0771, 0.3252], ["O", "4e", 0.1274, 0.5971, 0.7112], ["O", "4e", 0.138, 0.6864, 0.4079], ["O", "4e", 0.2933, 0.5665, 0.0283], ["O", "4e", 0.4346, 0.5953, 0.6686], ["O", "4e", 0.4481, 0.618, 0.4075], ["O", "4e", 0.4979, 0.7353, 0.0904]]}}, "values": {"formation_energy_eV_per_atom": -1.547, "energy_above_hull_meV_per_atom": 3, "cohesive_energy_eV_per_atom": 4.32, "band_gap_eV": 5.29, "gap_is_direct": false, "least_direct_gap_eV": 5.32, "density_g_per_cm3": 2.51, "volume_Å3_per_atom": 9.62, "magnetic_order": "none", "dimensions_of_bonding": 1, "is_polar": false, "nearest_neighbours_Å": {"H–O": 1.01, "N–H": 1.02, "P–O": 1.51, "Zn–O": 1.91}, "neighbours": {"N": "4 H (1 at 1.02 and 3 at 1.03 Å)", "H1": "2 O at 1.06 and 1.39 Å (170° apart)", "H2, H3, H4 and H6": "1 N at 1.02 to 1.03 Å, facing 1 O at 1.84 to 1.98 Å (N–H···O 150 to 174°)", "H5 and H7": "1 O at 1.01 to 1.02 Å, facing 1 O at 1.52 to 1.58 Å (O–H···O 174 to 176°)", "Zn": "4 O at 1.91 to 1.96 Å [ZnO₄ tetrahedron, angles 103 to 124°]", "P1 and P2": "4 O at 1.51 to 1.59 Å", "O1, O5 and O7": "1 P at 1.52 to 1.53 Å and 1 Zn at 1.91 to 1.96 Å (P–O–Zn 122 to 138°)", "O2, O3 and O8": "1 H at 1.01 to 1.06 Å and 1 P at 1.55 to 1.59 Å", "O4": "1 H at 1.39 Å and 1 P at 1.51 Å", "O6": "1 H at 1.52 Å (bonded to another atom), 1 P at 1.56 Å and 1 Zn at 1.95 Å (P–O–Zn 118°)"}, "shortest_distances_of_other_pairs_Å": {"Zn–Zn": 3.83}, "lowest_mixture_of_other_formulas": [{"formula": "NH4H2PO4", "space_group": "Fdd2", "share_of_atoms": 0.632, "formation_energy_eV_per_atom": -1.296, "structure_is_from": "the Materials Project"}, {"formula": "Zn2P2O7", "space_group": "C2/c", "share_of_atoms": 0.193, "formation_energy_eV_per_atom": -2.228, "structure_is_from": "the Materials Project"}, {"formula": "ZnHPO4·H2O", "space_group": "P-1", "share_of_atoms": 0.175, "formation_energy_eV_per_atom": -1.717, "structure_is_from": "the Materials Project"}], "energy_above_that_mixture_meV_per_atom": 3}, "measured": ["The calculation began from the structure of COD 2200398 (Harrison, Acta Crystallographica E, 2001, doi:10.1107/S1600536801013010).", "Measured: volume 10.29 Å³/atom (298 K, diffraction)."], "notes_on_the_results": {"notes": ["Its volume ends 7% smaller and its cell's c ends 6% shorter than in the measured structure from which it began. The calculation leaves out thermal and zero-point expansion.", "Through its 4 O, Zn shares corners with 4 P. Through its 4 O, each P shares corners with 2 Zn. That count leaves out N.", "The strongest bonds, judged by their lengths, form chains and separate NH₄ groups, and the shortest contact between those is H–O at 1.52 Å. That joins two of one kind of part, and not parts of different kinds. Between atoms other than H it is O–O at 2.54 Å.", "Started from a learned potential's guess instead, DFT ends with 60 of the 76 atoms over 0.15 Å from the places that are given, by up to 1.10 Å for H, in a cell that is strained by up to 7%. That is 48 meV higher for all 76 atoms together, though on another k-mesh.", "The formation energy is relative to N₂ molecules, H₂ molecules, hcp Zn, black P (measured enthalpies usually start from red P or else from white P, which lies higher) and O₂ molecules.", "Another structure of this formula, a measured one (COD 2200398) in space group P2_1/c too, lies 1 meV per atom above the crystal, which counts as a tie, and its volume is about 2% larger.", "No moments survive from a start with parallel spins.", "The band gap is indirect, from a point near k = (0.14, 0.01, −0.45) to Γ. The least direct gap lies at Γ. Here k is in the reciprocal axes of the conventional cell."]}, "run_times": {"relaxation_and_ground_state": ["The learned potential PET-MAD, first guess at the structure, which DFT may not use (76 atoms): 36 s on 4 vCPUs (AMD EPYC).", "r²SCAN+rVV10 single point, 2 runs (76 atoms, 12 k-points, spin-polarised): 12 to 16 s each on 16 vCPUs (AMD EPYC).", "r²SCAN+rVV10 relaxation, 6 runs (76 atoms): from 19 s (60 k-points, 2 steps) to 40 s (12 k-points, 13 steps) on 16 vCPUs (AMD EPYC), summing to 2.6 min.", "r²SCAN+rVV10 single point with band energies, 2 runs (76 atoms, 20 k-points): 20 s (bands at 22 k-points) and 37 s (bands at 69 k-points) on 16 vCPUs (AMD EPYC).", "Together these used 67 vCPU-minutes."]}}